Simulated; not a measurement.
{"formula": "Sc2FeGa3", "space_group": "P-1", "property": "Bader charges", "method": {"name": "r²SCAN, with Bader's analysis of the density", "program": "our DFT code", "known_error": "In our tests on over 100 crystals, our DFT code's and VASP's mean charges of an element differed by 0.01 e in the median, and by about 0.3 e at most, in perchlorates, where our DFT code's match a calculation with all the electrons."}, "notes": ["A Bader charge is not an oxidation state: in a salt it's usually smaller, and in an alloy it also counts how the atoms share the space.", "Our own script averages the atoms' charges, and gives any maximum of the density on a bond between two like atoms of a non-metal or metalloid to those atoms.", "Electrons between the atoms, as in an electride, count as an atom's unless the density has a maximum there.", "The remaining notes are on the crystal's structure and ground state.", "r²SCAN puts the magnetic metals Cr, Fe and Co too low in energy beside many of their compounds, so one that has been made can seem unstable, most of all where that element is among its competing phases.", "r²SCAN can give a metal moments that are too large, or that the real one lacks, and can choose the wrong order."], "structure": {"cell": {"a": 5.381, "b": 5.388, "c": 7.999, "alpha": 103.81, "beta": 104.03, "gamma": 105.27}, "sites": [["Sc", "2i", 0.2175, 0.2806, 0.4968], ["Sc", "2i", 0.2366, 0.7468, 0.9809], ["Fe", "2i", 0.3924, 0.8912, 0.6657], ["Ga", "2i", 0.1835, 0.1714, 0.8279], ["Ga", "2i", 0.2141, 0.7133, 0.3366], ["Ga", "2i", 0.3446, 0.3302, 0.1703]], "relaxed_in": "r²SCAN", "starting_structure": "a calculated one from the Alexandria database"}, "values": {"mean_charges_e": {"Sc": 1.5, "Fe": -0.55, "Ga": -0.82}, "mean_basin_volumes_Å3": {"Sc": 11.7, "Fe": 17.7, "Ga": 20.5}}, "ground_state": {"method": "r²SCAN", "program": "our DFT code", "energy_above_hull_meV_per_atom": 38, "magnetic_order": "antiferromagnetic"}, "notes_on_the_results": {"notes": ["The remaining notes are on the crystal's structure and ground state.", "The crystal's relaxation began in space group Fmmm with 12 atoms in the primitive cell, and didn't keep that symmetry."]}, "run_times": {"this_property": ["Our DFT code, r²SCAN single point with Bader charges (24 atoms, 216 k-points, spin-polarised): 80 s on 16 vCPUs (AMD EPYC)."]}}